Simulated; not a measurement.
{"step": "HCOOH* → CHOH* + O*", "face": "Mo(110)", "about": "Part of a network of reactions for the thermal atomic layer deposition of Mo on itself. The slab was cut from the crystal at rev-vdW-DF2's lattice (a = 3.149 Å), and is 6.7 Å thick, with its lowest 50% of atoms held. In rev-vdW-DF2's tests of this slab with Cl, CO and an adatom, a finer k-mesh than the energies' moved an energy of adsorption by up to 0.03 eV (1.5%), a wider cell (where the site was the same) by 0.02 eV (0.8%), and more held layers by 0.02 eV (0.9%), where the percentages are of those energies' mean size. ", "method": "Plane-wave PAW DFT in our DFT code. rev-vdW-DF2 made the structures and vibrations, from starts that learned potentials proposed, and r²SCAN+rVV10, optB88-vdW and RPBE are single points on those structures. optB88-vdW is close kin to rev-vdW-DF2, so their agreement shows little, and RPBE has no dispersion, so it binds large fragments too weakly. A star marks what is adsorbed. Each fragment is alone in its cell on a clean face, where a film that grows is crowded and rough. Energies are electronic, with no zero-point energy unless they say so. The slab is Mo64, with its lowest 32 atoms held, in a cell of 1.12 nm² by 22.5 Å, with a dipole correction. Its k-mesh is 2×2 shifted for structures and 3×3 for energies, which are extrapolated from a Gaussian smearing of 0.2 eV. Each energy had a search for lower electronic states. rev-vdW-DF2's also tested for a magnet, and the other methods have spin only where it found one. Wavenumbers are with the slab held still, so by the reduced mass the stretch of a bond to one of its atoms is too low, by up to about half where that atom is much the lighter. Reactants and products are each at their lowest found, and apart, from runs that aren't among those timed here. Free molecules and solids were relaxed in rev-vdW-DF2 too, in cells and meshes of their own, and each method has one cutoff for them and the slab. Atoms count as bonded within 1.22 times the sum of their covalent radii plus 0.1 Å, and hollows of different stacking aren't told apart.", "search": "The learned potential PET-MAD began 18 scans and 40 guesses with the bonds half made, and refined the lowest, which it also tried at 24 other places. Another learned potential climbed from 32 copies of the lowest tops. DFT tried 4 of the lowest paths, and a lower one may exist. Moves between sites and conformers are taken to be faster than the step. One calculator jumped between all these structures, which is the likely cause of any warning on its trajectory's energy.", "known_errors": ["Against 15 barriers of small molecules on Ru, Rh, Ir and NiAl, derived from measurements (three are those of functionals that match molecular beams, one of them RPBE), the mean absolute error was 0.41 eV (46% of the mean size) in rev-vdW-DF2, 0.50 (55%) in r²SCAN+rVV10, 0.35 (39%) in optB88-vdW and 0.16 (18%) in RPBE. On average rev-vdW-DF2 put the 7 from the gas 0.56 eV (77%) too low, the 5 splittings on the surface 0.29 eV (31%) too low and the 3 recombinations 0.28 eV (22%) too high. In rev-vdW-DF2, 29 differences between them of over 0.2 eV (0.87 on average) were 58% off, and 86% had the right sign. So rev-vdW-DF2 missed our pass mark (0.2 eV and 25%, with differences under 50% off and 85% right in sign). RPBE met it. Trends between faces are barely tested. No measured case had a halogen, a precursor or a large ligand, or was on Mo or a silicide.", "A random 162 steps were searched again on PET-MAD alone, about three times as hard and from another seed. In rev-vdW-DF2 its top was over 0.1 eV lower (about 14% of a typical barrier) in 24, and that much higher in 11. Only 10 of the lower ones were converged saddles that lead to the products, and those were at most 0.5 eV lower.", "As a test of the program alone, VASP made r²SCAN+rVV10 single points on the same structures for 1099 steps of smaller fragments without spin. Its barriers differed from our DFT code's by a mean 0.004 eV (0.6% of their mean size), and by at most 0.03."], "outcome": "The top is a saddle that was converged on DFT's forces, with a negative curvature along its mode. DFT relaxations from its two sides gave the structures before and after it. Those could stop at 0.05 eV/Å, so either may be a shelf and no true minimum.", "top_above_the_reactants_eV": {"rev-vdW-DF2": 0.38, "r²SCAN+rVV10": 0.4, "optB88-vdW": 0.36, "RPBE": 0.39, "range": "0.04 eV, 10% of their mean size (0.04 eV without RPBE)"}, "top_above_the_free_molecule_eV": {"rev-vdW-DF2": -1.31, "r²SCAN+rVV10": -1.54, "optB88-vdW": -1.36, "RPBE": -0.28, "range": "1.26 eV, 112% of their mean size (0.23 eV without RPBE)", "signs": "agree"}, "reaction_energy_eV": {"rev-vdW-DF2": -1.13, "r²SCAN+rVV10": -1.21, "optB88-vdW": -1.1, "RPBE": -1.12, "range": "0.11 eV, 10% of their mean size (0.11 eV without RPBE)", "signs": "agree"}, "rates": {"about": "By transition-state theory, at kT/h over the highest in free energy of the top and the two sides, with no tunnelling, diffusion or count of equivalent paths. Where two fragments meet, a constant is per site, and is to be multiplied by both coverages. The adsorbate's atoms vibrate harmonically on a rigid slab, with imaginary modes and those under 50 cm⁻¹ raised to that, which understates the entropy of what is loosely bound.", "°C": [200, 300, 400], "forward": {"rev-vdW-DF2_zero_point_change_to_the_top_eV": -0.05, "rev-vdW-DF2_prefactor_over_the_top_at_300_°C_per_s": "7.5e+12", "log10_rate_constant_per_s": {"rev-vdW-DF2": [9.3, 10.0, 10.4], "r²SCAN+rVV10": [9.1, 9.8, 10.3], "optB88-vdW": [9.5, 10.1, 10.6], "RPBE": [9.2, 9.9, 10.3], "range": [0.4, 0.3, 0.3], "range_without_RPBE": [0.4, 0.3, 0.3]}}, "backward": {"rev-vdW-DF2_zero_point_change_to_the_top_eV": 0.04, "rev-vdW-DF2_prefactor_over_the_top_at_300_°C_per_s": "6.0e+12", "log10_rate_constant_per_s": {"rev-vdW-DF2": [-3.8, -0.9, 1.2], "r²SCAN+rVV10": [-4.8, -1.7, 0.5], "optB88-vdW": [-3.2, -0.4, 1.6], "RPBE": [-3.7, -0.8, 1.2], "range": [1.6, 1.3, 1.1], "range_without_RPBE": [1.6, 1.3, 1.1]}}, "from_the_gas": {"about": "Of an ideal gas that is trapped at every collision, and then either leaves or takes this step, on 15 sites a nm².", "collisions_per_site_and_s_at_10_Pa": [12000.0, 11000.0, 10000.0], "log10_chance_per_collision": {"rev-vdW-DF2": [0.0, 0.0, 0.0], "r²SCAN+rVV10": [0.0, 0.0, 0.0], "optB88-vdW": [0.0, 0.0, 0.0], "RPBE": [-1.8, -2.3, -2.6], "range": [1.8, 2.3, 2.6], "range_without_RPBE": [0.0, 0.0, 0.0]}}}, "in_rev-vdW-DF2": {"apart": {"HCOOH*": "O to 2 Mo; C to 1 Mo; O to 1 Mo", "CHOH*": "C to 3 Mo; H to 1 Mo; O to 1 Mo", "O*": "O to 3 Mo"}, "along_the_path": {"before": {"eV_against_the_top_on_the_structures_mesh": -0.37, "parting_O1–C2_Å": 1.42, "bonded": "O to 2 Mo; C to 1 Mo; O to 1 Mo"}, "top": {"eV_against_the_top_on_the_structures_mesh": 0.0, "parting_O1–C2_Å": 1.92, "bonded": "O to 3 Mo; C to 1 Mo; O to 1 Mo"}, "after": {"eV_against_the_top_on_the_structures_mesh": -1.44, "parting_O1–C2_Å": 2.89, "bonded": "O to 3 Mo; C to 3 Mo; O to 1 Mo"}}, "at_the_top": {"bonds_to_the_slab_Å": {"O1–Mo(s)": [2.06, 2.07, 2.24], "C2–Mo(s)": [2.1], "O4–Mo(s)": [2.34]}, "own_bonds_Å": {"C2–H3": 1.1, "C2–O4": 1.36, "O4–H5": 0.98}, "bader_charge_e": -1.13, "bader_charges_e": {"O1": -1.02, "C2": 0.39, "H3": 0.07, "O4": -1.14, "H5": 0.58}, "work_function_eV": {"clean": 4.84, "with_it": 4.11}, "d_band_centre_of_the_bonded_atoms_when_clean_eV": -0.21, "largest_move_of_a_slab_atom_Å": 0.16, "wavenumbers_cm-1": "310i 166 191 281 286 375 427 471 503 886 1074 1128 1310 2994 3475", "structure_Å": "O1 0.00 0.00 1.34; C2 1.74 0.32 2.09; H3 1.37 0.78 3.02; O4 2.21 -0.94 2.25; H5 1.84 -1.43 3.02; Mo(s) -1.23 1.06 0.05; Mo(s) -0.25 -1.58 0.05; Mo(s) 1.56 1.06 0.13; Mo(s) 2.58 -1.65 0.06"}}, "notes": ["No barrier was sought between the gas and its adsorbed state."], "run_times": ["a search for a fragment's poses with the learned potential PET-MAD (69 atoms): 295 s on 16 vCPUs (AMD EPYC).", "a search for a step's saddles with the learned potential PET-MAD (69 atoms): 1,169 s on 16 vCPUs (AMD EPYC).", "rev-vdW-DF2 search for a saddle and its ends in our DFT code, with the learned potential PET-MAD choosing the steps, 2 runs (69 atoms): 588 to 734 s each on 16 vCPUs (AMD EPYC).", "rev-vdW-DF2 relaxation of a slab in our DFT code (64 atoms): 29 s on 16 vCPUs (AMD EPYC).", "rev-vdW-DF2 single point on a slab in our DFT code, with a search for lower electronic states, 3 runs (64 to 69 atoms): 19 to 330 s each on 16 vCPUs (AMD EPYC).", "r²SCAN+rVV10 single point on a slab in our DFT code, with a search for lower electronic states, 2 runs (64 to 69 atoms): 123 to 142 s each on 16 vCPUs (AMD EPYC).", "optB88-vdW single point on a slab in our DFT code, with a search for lower electronic states, 2 runs (64 to 69 atoms): 37 to 55 s each on 16 vCPUs (AMD EPYC).", "RPBE single point on a slab in our DFT code, with a search for lower electronic states, 2 runs (64 to 69 atoms): 32 to 51 s each on 16 vCPUs (AMD EPYC).", "searches for saddles and their ends with a learned potential, and not DFT (69 atoms): 22 s on one shared H100.", "rev-vdW-DF2 force constants of an adsorbate by finite differences in our DFT code (69 atoms): 465 s on 16 vCPUs (AMD EPYC)."]}